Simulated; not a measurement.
{"formula": "InGaTiF6", "space_group": "C2", "property": "relaxed structure and formation energy", "method": {"name": "r²SCAN+U+rVV10 (U = 1.4 eV on Ti)", "program": "dft", "known_error": "On oxides and halides with a U in our tests, it missed measured formation enthalpies by 0.03 eV per atom and volumes by 2% on average; but in 131 F-rich crystals, r²SCAN+rVV10, mostly without a U, made every volume smaller than the measured one, by 6% on average. Its competing phases and elements may have used any of our builds. Put on one zero, their energies agreed within 0.13 meV per atom in nine of ten, but about one magnetic run in fifty ended in another state."}, "notes": ["The hull is built from a list of measured and predicted phases of these elements, in the same method. Most of those were relaxed by a learned potential and then loosely by DFT, which in a few left the potential's cell as it was.", "The energies of the metals with a U, and of O₂, F₂ and Cl₂, each have a shift that is fitted to measured formation enthalpies.", "In our tests on fluorides of Cr and Co, the method favoured the metal's higher valence by about 0.2 eV per metal atom, which bears on the energy above the hull.", "A label such as F1 counts that element's sites, in the structure's order.", "Our list of phases has no other structure of this formula, so none was compared.", "In our tests on five chlorides and bromides, the gap in r²SCAN with a U was up to 1.5 eV too narrow. We have tested no fluoride, whose gap may be several eV too narrow."], "caution": "Some of these results are doubtful; see the notes after them.", "values": {"formation_energy_eV_per_atom": -2.761, "energy_above_hull_meV_per_atom": 172, "band_gap_eV": 1.99, "gap_is_direct": false, "least_direct_gap_eV": 2.12, "density_g_per_cm3": 3.66, "volume_Å3_per_atom": 17.45, "magnetic_order": "none", "dimensions_of_bonding": 2, "is_polar": true, "nearest_neighbours_Å": {"Ti–F": 1.86, "Ga–F": 2.11, "In–F": 2.44}, "neighbours": {"In": "4 F (2 at 2.44 and 2 at 2.87 Å, the nearest two 99° apart) [InF₄, with angles of 54, 99, 121 and 130°; 2 more F at 3.41 Å]", "Ga": "4 F (2 at 2.11 and 2 at 2.35 Å) [GaF₄, all to one side, with angles of 78, 83 and 162°]", "Ti": "6 F (2 at 1.86, 2 at 1.88 and 2 at 1.90 Å) [TiF₆ octahedron]", "F1": "1 Ti at 1.86 Å and 1 In at 2.44 Å (Ti–F–In 125°)", "F2": "1 Ti at 1.88 Å, 1 Ga at 2.35 Å (Ti–F–Ga 142°) and 1 In at 2.87 Å", "F3": "1 Ti at 1.90 Å and 1 Ga at 2.11 Å (Ti–F–Ga 130°)"}, "shortest_distances_of_other_pairs_Å": {"Ga–Ti": 3.63, "In–Ti": 3.82, "In–Ga": 3.87}, "lowest_mixture_of_other_formulas": [{"formula": "GaF3", "space_group": "R-3c", "share_of_atoms": 0.444, "formation_energy_eV_per_atom": -2.923, "structure_is_from": "the Materials Project"}, {"formula": "TiF3", "space_group": "C2/c", "share_of_atoms": 0.444, "formation_energy_eV_per_atom": -3.678, "structure_is_from": "the Materials Project"}, {"formula": "In", "share_of_atoms": 0.111}], "energy_above_that_mixture_meV_per_atom": 172}, "structure": {"cell": {"a": 4.959, "b": 13.624, "c": 4.683, "beta": 96.99}, "sites": [["In", "2a", 0, 0, 0], ["Ga", "2b", 0, 0.6598, 0.5], ["Ti", "2a", 0, 0.2865, 0], ["F", "4c", 0.1551, 0.3837, 0.7955], ["F", "4c", 0.1518, 0.1874, 0.7899], ["F", "4c", 0.1823, 0.7802, 0.7309]], "relaxed_in": "r²SCAN+U+rVV10 (U = 1.4 eV on Ti)", "before_relaxation": {"source": "a calculated one from the Alexandria database", "space_group": "C2", "cell": {"a": 5.688, "b": 12.341, "c": 4.91, "beta": 93.35}, "sites": [["In", "2a", 0, 0, 0], ["Ga", "2b", 0, 0.6868, 0.5], ["Ti", "2a", 0, 0.3088, 0], ["F", "4c", 0.1244, 0.4165, 0.7819], ["F", "4c", 0.1359, 0.1983, 0.7886], ["F", "4c", 0.2109, 0.81, 0.7717]]}}, "notes_on_the_results": {"notes": ["DFT reaches this structure both by itself and after a learned potential has taken the relaxation's first steps. Its relaxation looked for no distortion of lower symmetry, except any that an order of spins or orbitals brings. A separate calculation of its harmonic phonons, in the same method, gave an imaginary mode. That may mean that the crystal would distort at 0 K. These values are for the structure as given.", "The crystal's relaxation moved far from the starting structure.", "Through its 4 F, In shares an edge with 1 Ti, and corners with 2 Ga and 2 Ti. Through its 4 F, Ga shares corners with 2 In and 4 Ti. Through its 6 F, Ti shares an edge with 1 In, and corners with 2 In and 4 Ga.", "The strongest bonds, judged by their lengths, form layers, and the shortest contact between those is In–F at 2.87 Å.", "The formation energy is relative to fcc In, α-Ga, Ti's fitted energy and F₂'s fitted energy.", "No moments survive from a start with parallel spins.", "Occupations of the d shells' natural orbitals, out of 1 for each spin, with U = 1.4 eV on Ti: Ti, 0.26, 0.25, 0.16, 0.15 × 2 in both spins.", "The band gap is indirect, from Γ to a point near k = (0.43, 0, −0.51). The least direct gap lies at Γ. Here k is in the reciprocal axes of the conventional cell."]}, "run_times": {"relaxation_and_ground_state": ["The learned potential PET-MAD, first guess at the structure, which DFT may not use (9 atoms): 12 s on 4 vCPUs (AMD EPYC).", "r²SCAN+U+rVV10 single point, 2 runs (9 atoms, spin-polarised): 17 s (60 k-points) and 17 s (64 k-points) on 4 vCPUs (AMD EPYC).", "r²SCAN+U+rVV10 relaxation, 3 runs (9 atoms): from 13 s (36 k-points, 5 steps) to 37 s (60 k-points, 10 steps) on 4 vCPUs (AMD EPYC), summing to 71 s.", "r²SCAN+U+rVV10 relaxation (9 atoms, 240 k-points, 2 steps): 10 s on 16 vCPUs (AMD EPYC).", "r²SCAN+U+rVV10 single point with band energies (9 atoms, 240 k-points, bands at 126 k-points): 13 s on 16 vCPUs (AMD EPYC).", "r²SCAN+U+rVV10 single point with band energies, 2 runs (9 atoms, 240 k-points): 17 s (bands at 10 k-points) and 19 s (bands at 15 k-points) on 4 vCPUs (AMD EPYC).", "Together these used 16 vCPU-minutes."]}}